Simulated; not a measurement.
{"formula": "Mg3IrAg2", "space_group": "Cmmm", "property": "relaxed structure and formation energy", "method": {"name": "r²SCAN", "program": "our DFT code", "known_error": "On alloys and other crystals with few anions or none in our tests, it missed measured formation enthalpies by 0.05 eV per atom and volumes by 1.5% on average. Its competing phases and elements may have used any of our builds. Put on one zero, their energies agreed within 0.13 meV per atom in nine of ten, but about one magnetic run in fifty ended in another state."}, "notes": ["The values with spin–orbit coupling rest on a further run, with no atom moved. All the others leave it out. In our tests on six compounds, our DFT code and VASP differed by 0.01 eV per atom on average in the coupling's effect on the formation energy.", "The hull is built from a list of measured and predicted phases of these elements, in the same method. Most of those were relaxed by a learned potential and then loosely by DFT, which in a few left the potential's cell as it was.", "In our tests the cohesive energies of 22 transition metals missed by 0.4 eV per atom on average, and a compound carries its elements' errors in proportion.", "The states at the Fermi level are averaged over about 0.1 eV.", "A label such as Mg1 counts that element's sites, in the structure's order.", "The formation energy is relative to hcp Mg, fcc Ir and fcc Ag.", "Our list of phases has no other structure of this formula, so none was compared."], "values": {"formation_energy_eV_per_atom": -0.262, "energy_above_hull_meV_per_atom": 14, "cohesive_energy_eV_per_atom": 3.26, "band_gap_eV": 0.0, "states_at_fermi_level_per_eV_per_atom": 0.32, "unenhanced_sommerfeld_coefficient_mJ_per_K2_per_mol_of_atoms": 0.75, "density_g_per_cm3": 7.93, "volume_Å3_per_atom": 16.78, "magnetic_order": "none", "formation_energy_with_spin_orbit_eV_per_atom": -0.252, "band_gap_with_spin_orbit_eV": 0.0, "states_at_fermi_level_with_spin_orbit_per_eV_per_atom": 0.32, "dimensions_of_bonding": 3, "is_polar": false, "nearest_neighbours_Å": {"Mg–Ir": 2.69, "Mg–Ag": 2.74}, "neighbours": {"Mg1": "2 Ir at 2.70 Å, 6 Ag (2 at 2.74, 2 at 2.83 and 2 at 2.85 Å) and 5 Mg (1 at 3.16 and 4 at 3.22 Å)", "Mg2": "3 Ir (1 at 2.69 and 2 at 2.72 Å), 5 Ag at 2.78 to 2.94 Å and 5 Mg (2 at 3.06, 1 at 3.08 and 2 at 3.22 Å)", "Ir": "8 Mg (2 at 2.69, 2 at 2.70 and 4 at 2.72 Å) and 2 Ag at 3.13 Å", "Ag1": "8 Mg (4 at 2.74 and 4 at 2.78 Å) and 4 Ir at 3.13 Å", "Ag2": "8 Mg (4 at 2.85 and 4 at 2.94 Å) and 4 Ag at 3.14 Å", "Ag3": "8 Mg (2 at 2.83, 2 at 2.85 and 4 at 2.88 Å) and 4 Ag (2 at 3.14 and 2 at 3.22 Å)"}, "shortest_distances_of_other_pairs_Å": {"Ir–Ir": 3.22}, "lowest_mixture_of_other_formulas": [{"formula": "Mg2IrAg", "space_group": "P4/mmm", "share_of_atoms": 0.667, "formation_energy_eV_per_atom": -0.308, "structure_is_from": "OQMD"}, {"formula": "MgAg", "space_group": "Pm-3m", "share_of_atoms": 0.333, "formation_energy_eV_per_atom": -0.211, "structure_is_from": "the Materials Project"}], "energy_above_that_mixture_meV_per_atom": 14}, "structure": {"cell": {"a": 4.469, "b": 13.427, "c": 6.713}, "sites": [["Mg", "4k", 0, 0, 0.2356], ["Mg", "8n", 0, 0.3276, 0.2292], ["Ir", "4i", 0, 0.1634, 0], ["Ag", "2b", 0.5, 0, 0], ["Ag", "2c", 0.5, 0, 0.5], ["Ag", "4j", 0, 0.1638, 0.5]], "relaxed_in": "r²SCAN", "before_relaxation": {"source": "a calculated one from the Alexandria database", "space_group": "Cmmm", "cell": {"a": 4.449, "b": 13.333, "c": 7.003}, "sites": [["Mg", "4k", 0, 0, 0.2355], ["Mg", "8n", 0, 0.328, 0.2278], ["Ir", "4i", 0, 0.1638, 0], ["Ag", "2b", 0.5, 0, 0], ["Ag", "2c", 0.5, 0, 0.5], ["Ag", "4j", 0, 0.1643, 0.5]]}}, "notes_on_the_results": {"notes": ["DFT reaches this structure both by itself and after a learned potential has taken the relaxation's first steps. No distortion of lower symmetry was looked for, except any that an order of spins or orbitals brings, so the crystal may be unstable against one.", "No lower state came from starting with parallel or opposed spins."]}, "run_times": {"relaxation_and_ground_state": ["The learned potential PET-MAD, first guess at the structure, which DFT may not use (12 atoms): 11 s on 4 vCPUs (Intel Xeon).", "Our DFT code, r²SCAN single point, 9 runs (12 atoms): from 13 s (160 k-points, light settings) to 35 s (160 k-points, spin-polarised, light settings) on 4 vCPUs (AMD EPYC), summing to 3.5 min.", "Our DFT code, r²SCAN single point, 4 runs (24 atoms, spin-polarised, light settings): from 14 s (80 k-points) to 24 s (96 k-points) on 16 vCPUs (AMD EPYC), summing to 72 s.", "Our DFT code, r²SCAN relaxation, 2 runs (12 atoms): 14 s (192 k-points, 6 steps) and 16 s (432 k-points, 5 steps) on 16 vCPUs (AMD EPYC).", "Our DFT code, r²SCAN relaxation (12 atoms, 72 k-points, 4 steps): 20 s on 4 vCPUs (AMD EPYC).", "Our DFT code, r²SCAN single point with band energies (12 atoms, 216 k-points, bands at 214 k-points): 10 s on 16 vCPUs (AMD EPYC).", "Our DFT code, r²SCAN single point with density of states (12 atoms, 135 k-points, 1,080-point k-mesh for the density of states): 9 s on 16 vCPUs (AMD EPYC).", "Our DFT code, r²SCAN+SOC single point with density of states (12 atoms, 135 k-points, 1,080-point k-mesh for the density of states): 35 s on 16 vCPUs (AMD EPYC).", "Together these used 58 vCPU-minutes."]}}